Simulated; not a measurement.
{"fragment": "cyclo[CCCH2CHCHCCHCH]", "formula": "C8H6", "face": "Rh(111)", "about": "Part of a network of reactions for the thermal atomic layer deposition of Rh on itself. The slab was cut from the crystal at rev-vdW-DF2's lattice (a = 3.811 Å), and is 6.6 Å thick, with its lowest 50% of atoms held. In rev-vdW-DF2's tests of this slab with Cl, CO and an adatom, a finer k-mesh than the energies' moved an energy of adsorption by up to 0.01 eV (0.6%), a wider cell (where the site was the same) by 0.04 eV (2.1%), and more held layers by 0.06 eV (3.0%), where the percentages are of those energies' mean size. The clean slab has no moment in rev-vdW-DF2, but r²SCAN+rVV10 has a magnetic state that is 3 meV an atom lower, which isn't used.", "method": "Plane-wave PAW DFT. rev-vdW-DF2 made the structures and vibrations, from starts that learned potentials proposed, and r²SCAN+rVV10, optB88-vdW and RPBE are single points on those structures. optB88-vdW is close kin to rev-vdW-DF2, so their agreement shows little, and RPBE has no dispersion, so it binds large fragments too weakly. A star marks what is adsorbed. Each fragment is alone in its cell on a clean face, where a film that grows is crowded and rough. Energies are electronic, with no zero-point energy unless they say so. The slab is Rh64, with its lowest 32 atoms held, in a cell of 1.01 nm² by 22.5 Å, with a dipole correction. Its k-mesh is 2×2 shifted for structures and 3×3 shifted for energies, which are extrapolated from a Gaussian smearing of 0.2 eV. Each energy had a search for lower electronic states. rev-vdW-DF2's also tested for a magnet, and the other methods have spin only where it found one. Free molecules and solids were relaxed in rev-vdW-DF2 too, in cells and meshes of their own, and each method has one cutoff for them and the slab. Atoms count as bonded within 1.22 times the sum of their covalent radii plus 0.1 Å, and hollows of different stacking aren't told apart. Wavenumbers are with the slab held still, so by the reduced mass the stretch of a bond to one of its atoms is too low, by up to about half where that atom is much the lighter.", "search": "The learned potential PET-MAD relaxed 112 starts, which were made by docking it at random sites. It then tried 96 changes to the lowest. Another learned potential relaxed 144 more starts. DFT relaxed 3 of the proposed structures.", "known_errors": ["Against 9 binding energies of H, O and small molecules on Ru, Rh and Ir, derived from measurements, the mean absolute error was 0.33 eV (29% of the mean size) in rev-vdW-DF2, 0.49 (43%) in r²SCAN+rVV10, 0.33 (29%) in optB88-vdW and 0.29 (25%) in RPBE. In rev-vdW-DF2, all of them were too strong. RPBE's error is mostly that of NH₃ and two alkanes, which it binds too weakly or not at all. In rev-vdW-DF2, 7 differences between them of over 0.2 eV (0.61 on average) were 25% off, and 100% had the right sign. So rev-vdW-DF2 missed our pass mark (0.2 eV and 25%, with differences under 50% off and 85% right in sign). Trends between faces are barely tested. No measured case had a halogen, a precursor or a large ligand, or was on Mo or a compound.", "A random 75 early fragments were searched again, about three times as hard and from another seed. In rev-vdW-DF2 that found a state over 0.1 eV lower (3% of a mean formation energy) in 6 of them, by at most 0.8 eV. The larger ones among them had had about 50 to 65 starts on PET-MAD, where later ones have 112."], "first_starts_that_became_something_else_on_PET-MAD": {"cyclo[CCCCH2CHCHCCH]* + H*": 2, "cyclo[CCCH2CHCCHCHCH]*": 1, "cyclo[C(C)CH2CHCHCCHCH]*": 1, "cyclo[CCCH2CHCHCCCH]* + H*": 1, "others": 2}, "formation_energy_eV": {"reaction": "8 CH4(g) → cyclo[CCCH2CHCHCCHCH]* + 13 H2(g)", "rev-vdW-DF2": 7.77, "r²SCAN+rVV10": 8.66, "optB88-vdW": 8.01, "RPBE": 10.87, "range": "3.10 eV, 35% of their mean size (0.89 eV without RPBE)", "signs": "agree"}, "in_rev-vdW-DF2": {"bonded": "C to 2 Rh (×2); C to 1 Rh (×4); C to 3 Rh", "bonds_to_the_slab_Å": {"C1–Rh(s)": [1.98, 2.15], "C2–Rh(s)": [2.03, 2.13], "C6–Rh(s)": [2.14], "C8–Rh(s)": [2.1], "C10–Rh(s)": [2.05, 2.07, 2.39], "C11–Rh(s)": [2.31], "C13–Rh(s)": [2.15]}, "own_bonds_Å": {"C1–C2": 1.41, "C2–C3": 1.51, "C3–C6": 1.54, "C6–C8": 1.5, "C8–C10": 1.46, "C10–C11": 1.45, "C1–C13": 1.48, "C11–C13": 1.46}, "bader_charge_e": -0.54, "bader_charges_e": {"C1": -0.2, "C2": -0.17, "C3": 0.06, "C6": -0.07, "C8": -0.07, "C10": -0.22, "C11": -0.06, "C13": -0.06}, "work_function_eV": {"clean": 5.43, "with_it": 4.39}, "d_band_centre_of_the_bonded_atoms_when_clean_eV": -1.77, "largest_move_of_a_slab_atom_Å": 0.2, "wavenumbers_cm-1": "133 180 206 265 291 364 398 412 423 455 463 496 575 587 665 734 749 777 804 825 868 889 929 952 996 1009 1043 1124 1143 1188 1240 1252 1275 1328 1334 1404 2861 2959 2973 2987 3026 3041", "poses_and_their_eV_above_it_on_the_structures_mesh": [["C to 2 Rh (×2); C to 1 Rh (×4); C to 3 Rh", 0.0], ["C to 2 Rh (×3); C to 1 Rh (×4)", 0.05], ["C to 2 Rh (×3); C to 1 Rh (×4)", 0.25]], "structure_Å": "C1 0.00 0.00 1.56; C2 1.41 0.09 1.67; C3 2.33 -0.47 2.73; H4 1.76 -0.72 3.64; H5 3.08 0.29 3.00; C6 3.03 -1.72 2.17; H7 3.95 -1.97 2.73; C8 2.12 -2.90 2.01; H9 2.27 -3.75 2.69; C10 0.78 -2.58 1.56; C11 -0.51 -2.34 2.17; H12 -0.92 -3.01 2.93; C13 -1.00 -0.97 2.07; H14 -1.79 -0.63 2.74; Rh(s) 0.94 -1.20 0.04; Rh(s) -0.50 1.20 0.06; Rh(s) 2.24 1.14 0.14; Rh(s) 3.66 -1.26 0.18; Rh(s) 2.31 -3.58 0.03; Rh(s) -0.45 -3.54 0.20; Rh(s) -1.86 -1.19 0.11"}, "run_times": ["a search for a fragment's poses with the learned potential PET-MAD (78 atoms): 600 s on 16 vCPUs (AMD EPYC).", "relaxations with a learned potential, and not DFT (78 atoms): 19 s on one shared H100.", "rev-vdW-DF2 relaxation of a slab, 4 runs (64 to 78 atoms): 27 to 259 s each on 16 vCPUs (AMD EPYC).", "rev-vdW-DF2 single point on a slab, with a search for lower electronic states, 3 runs (64 to 78 atoms): 21 to 345 s each on 16 vCPUs (AMD EPYC).", "r²SCAN+rVV10 single point on a slab, with a search for lower electronic states, 2 runs (64 to 78 atoms): 103 to 224 s each on 16 vCPUs (AMD EPYC).", "optB88-vdW single point on a slab, with a search for lower electronic states, 2 runs (64 to 78 atoms): 43 to 76 s each on 16 vCPUs (AMD EPYC).", "RPBE single point on a slab, with a search for lower electronic states, 2 runs (64 to 78 atoms): 26 to 69 s each on 16 vCPUs (AMD EPYC).", "rev-vdW-DF2 force constants of an adsorbate by finite differences in the DFT code, 3 runs (78 atoms): 442 to 625 s each on 16 vCPUs (AMD EPYC)."]}